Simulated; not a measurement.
{"material": "Hf0.5Zr0.5O2 with Mg on 6.25% of the cation sites and compensating vacancies on 3.12% of the O sites, as a (111) film at +2% biaxial strain", "wanted": "its permittivity, stiffness and piezoelectric constants", "series": ["Hf0.5Zr0.5O2 with n Mg on cation sites and n anion vacancies, in a cell of 32 formula units, as a (111) film at +2% strain: the number n changes", "Hf0.5Zr0.5O2 with 2 X on cation sites and 2 anion vacancies, in a cell of 32 formula units, as a (111) film at +2% strain: the element X changes", "Hf0.5Zr0.5O2 with 2 Mg on cation sites and 2 anion vacancies, in a cell of 32 formula units, as a (111) film: the strain changes", "Fluorite oxides with 2 Mg on cation sites and 2 anion vacancies, in a cell of 32 formula units, as a (111) film at +2% strain: the host changes"], "method": "Plane-wave PAW DFT in our DFT code, at 0 K, in a neutral periodic cell of 32 formula units, Hf15Zr15Mg2O62, with a smooth cutoff centred at 570 eV (510 in HSE06). Structures were searched with the learned potential PET-MAD, and relaxed on the forces of r²SCAN+rVV10. The cations are in one fixed quasi-random arrangement. Vacancies and guest anions are on the lowest sites that a search of each stress-free phase found. The search for the tetragonal phase leans against forms in which Hf and Zr lose their eighth bond, so such a form can lie lower. The film is a bulk cell with no surfaces, whose plane is held at this strain from the same composition's stress-free polar phase (positive is tensile). It can stretch and shear out of that plane. The other phases are clamped to that plane, each in the lowest of the orientations that fit it best. One that wasn't found may last in an orientation that fits less well. Values in r²SCAN, PBEsol and LDA are each relaxed again in that functional, on its own lattice. Gaps are between the last filled and the first empty level on four k-points that include Γ, after a search for lower electronic states, and HSE06's are on the r²SCAN+rVV10 structures. Optical permittivities and Born charges are by perturbation theory, on k-points that our DFT code refines. The ions' harmonic response, the stiffness and the Berry phases are by finite differences on the k-point (¼, ¼, ¼).", "definitions": "Permittivities are relative and at fixed strain, stiffnesses are at fixed field, and piezoelectric constants are the proper ones. All are those of one domain, with no part from moving walls, hopping defects or a change of phase. Axes 1, 2 and 3 are x, y and z, which lie along or near each cell's a, b and c. In the polar phase a is the long axis, and c points along the polarisation as counted from the fluorite structure. The tetragonal phase has a cell like the fluorite's, and its fourfold axis is that of its largest shift, which is usually a. d33f is along the normal of the film, with the plane across it clamped. A mean is a third of the trace. Stiffnesses are the slopes of the stress in the strained state, and C13 is that of σ3. The effective polar frequency is that at which one vibration with all the Born charges' strength would give the ions' part of the permittivity. The shifts are means along axis 3, for a field or a strain along it, and linearity is tested only there. Coordinations are Hoppe's effective ones.", "known_errors": ["Mean errors of r²SCAN+rVV10 against measurements at room temperature, with marks that were set beforehand: monoclinic and polar fluorites' static permittivity, 17% on 4 values (mark 25%); bulk yttria-stabilised zirconia's static permittivity, 21% on 4 values (mark 20%) and 44% on 1 change with doping, which misses; doped tetragonal and cubic films' static permittivity, 41% on 6 values (mark 25%), which misses; yttria-stabilised zirconia's optical permittivity, 9% on 1 value (mark 10%).", "For HfO2 and its alloys alone, the sizes were off by these amounts: static permittivity −31 to +145% (8 values).", "For ZrO2 and its alloys alone, the sizes were off by these amounts: static permittivity −11 to +27% (6 values); optical permittivity +9% (1 value).", "Laboratories differ by up to about half on these permittivities. Stiffnesses, piezoelectric constants, strained films and uncompensated vacancies weren't checked against measurements.", "Against denser k-meshes, in one or two doped cells, the semilocal permittivities, stiffnesses and e33 moved by 0.2% at most, and the shears' e by under 2%, but the one k-point splits tetragonal HfO2's two equal principal values by up to 6%.", "In 16 polar cells VASP, along our DFT code's patterns of shifts, differed on average by 2.9% in the ions' part of ε33, 3.7% in e33 and 0.6% in C33.", "In 3 doped hafnias, the standard deviation between two or three quasi-random arrangements was 0 to 2% in the monoclinic phase's mean static permittivity, 1 to 5% in the polar one's, 18 to 39% in the tetragonal one's and 7 to 43% in e33.", "In 5 doped zirconias, the standard deviation between two or three quasi-random arrangements was 0 to 1% in the monoclinic phase's mean static permittivity, 1 to 10% in the polar one's, 2 to 7% in the tetragonal one's and 3 to 32% in e33."], "doubts": ["Some of these results are doubtful; see the notes after them."], "phases": {"polar orthorhombic (Pca2₁)": {"mean_static_permittivity": {"r²SCAN+rVV10": 26.3, "r²SCAN": 27.1, "PBEsol": 27.5, "LDA": 26.3}, "static_permittivity_normal_to_the_film": {"r²SCAN+rVV10": 26.2, "r²SCAN": 26.7, "PBEsol": 27.2, "LDA": 26.6}, "static_permittivity_11_22_33": {"r²SCAN+rVV10": [21.6, 27.0, 30.5], "r²SCAN": [21.9, 28.2, 31.1], "PBEsol": [23.0, 29.0, 30.6], "LDA": [21.8, 27.0, 30.2]}, "mean_optical_permittivity": {"r²SCAN+rVV10": 4.75, "r²SCAN": 4.72, "PBEsol": 5.16, "LDA": 5.17}, "e33_C_per_m2": {"r²SCAN+rVV10": -0.68, "r²SCAN": -0.71, "PBEsol": -0.67, "LDA": -0.64}, "e31_C_per_m2": {"r²SCAN+rVV10": -1.0, "r²SCAN": -1.57, "PBEsol": -1.05, "LDA": -0.25}, "e32_C_per_m2": {"r²SCAN+rVV10": -1.29, "r²SCAN": -1.38, "PBEsol": -1.2, "LDA": -1.08}, "e15_C_per_m2": {"r²SCAN+rVV10": 0.02, "r²SCAN": -0.08, "PBEsol": 0.0, "LDA": 0.14}, "e24_C_per_m2": {"r²SCAN+rVV10": 0.76, "r²SCAN": 0.74, "PBEsol": 0.81, "LDA": 0.83}, "d33f_pm_per_V": {"r²SCAN+rVV10": 3.91, "r²SCAN": 3.65, "PBEsol": 3.9, "LDA": 4.48}, "C11_C22_C33_GPa": {"r²SCAN+rVV10": [292, 367, 376], "r²SCAN": [263, 358, 371], "PBEsol": [278, 349, 358], "LDA": [317, 374, 378]}, "C23_C13_C12_GPa": {"r²SCAN+rVV10": [118, 83, 106], "r²SCAN": [113, 72, 92], "PBEsol": [114, 82, 102], "LDA": [125, 98, 124]}, "C44_C55_C66_GPa": {"r²SCAN+rVV10": [70, 60, 88], "r²SCAN": [68, 52, 83], "PBEsol": [64, 57, 84], "LDA": [70, 65, 92]}, "gap_eV": {"r²SCAN+rVV10": 4.27, "r²SCAN": 4.29, "PBEsol": 3.77, "LDA": 3.8, "HSE06": 5.39}, "lattice_constants_A": {"r²SCAN+rVV10": [5.267, 5.089, 5.089], "r²SCAN": [5.286, 5.101, 5.103], "PBEsol": [5.262, 5.083, 5.083], "LDA": [5.211, 5.044, 5.04]}, "what_explains_them_in_r²SCAN+rVV10": {"angles_deg": [91.7, 91.6, 91.3], "volume_per_cation_site_A3": 34.06, "density_g_per_cm3": 7.749, "by_element": {"Mg": {"coordination": 4.8, "bond_A": 2.069, "bader_charge_e": 1.77, "mean_born_charge_e": 2.27, "shift_against_O_pm_per_MV_per_cm": 1.03, "shift_against_O_pm_per_percent_of_strain": -0.83}, "Hf": {"coordination": 6.5, "bond_A": 2.131, "bader_charge_e": 2.73, "mean_born_charge_e": 5.17, "shift_against_O_pm_per_MV_per_cm": 1.12, "shift_against_O_pm_per_percent_of_strain": -0.62}, "Zr": {"coordination": 6.5, "bond_A": 2.15, "bader_charge_e": 2.69, "mean_born_charge_e": 5.28, "shift_against_O_pm_per_MV_per_cm": 1.12, "shift_against_O_pm_per_percent_of_strain": -0.59}, "O": {"coordination": 3.3, "bond_A": 2.138, "bader_charge_e": -1.37, "mean_born_charge_e": -2.6}}, "mean_stress_in_the_plane_GPa": 5.7, "anions'_mean_polar_shift_A": 0.222, "vacancies'_and_guest_anions'_sites": [{"what": "anion vacancy", "bonded_sites": ["Hf", "Mg", "Zr"], "nearest_dopant_A": 2.2, "nearest_vacancy_A": 2.9}, {"what": "anion vacancy", "bonded_sites": ["Hf", "Mg", "Zr"], "nearest_dopant_A": 2.0, "nearest_vacancy_A": 2.9}], "effective_polar_frequency_per_cm": 274, "ions'_part_of_the_permittivity_33": {"linear": 25.7, "between fields of ±1 MV/cm": 25.9}, "with_the_ions_clamped": {"e33_C_per_m2": 0.5, "C33_GPa": 423}, "ions'_part_of_e33_C_per_m2": {"linear": -1.18, "between strains of ±0.5%": -1.18}}}, "tetragonal (P4₂/nmc)": {"orientation": "It has its fourfold axis at about 55° to the film's normal.", "mean_static_permittivity": {"r²SCAN+rVV10": 27.7, "r²SCAN": 29.3, "PBEsol": 29.6, "LDA": 27.3}, "static_permittivity_normal_to_the_film": {"r²SCAN+rVV10": 23.5, "r²SCAN": 24.7, "PBEsol": 25.0, "LDA": 23.1}, "static_permittivity's_principal_values": {"r²SCAN+rVV10": [20.3, 29.4, 33.5], "r²SCAN": [20.7, 30.9, 36.2], "PBEsol": [21.7, 31.1, 36.1], "LDA": [20.8, 29.0, 32.3]}, "mean_optical_permittivity": {"r²SCAN+rVV10": 4.76, "r²SCAN": 4.73, "PBEsol": 5.17, "LDA": 5.18}, "gap_eV": {"r²SCAN+rVV10": 4.46, "r²SCAN": 4.48, "PBEsol": 3.94, "LDA": 3.93, "HSE06": 5.6}, "lattice_constants_A": {"r²SCAN+rVV10": [5.187, 5.092, 5.098], "r²SCAN": [5.205, 5.103, 5.11], "PBEsol": [5.177, 5.087, 5.093], "LDA": [5.127, 5.047, 5.053]}, "share_of_Hf_and_Zr_with_eight_bonds_of_those_that_vacancies_allow": {"r²SCAN+rVV10": 0.4, "r²SCAN": 0.4, "PBEsol": 0.4, "LDA": 0.4}, "what_explains_them_in_r²SCAN+rVV10": {"angles_deg": [91.5, 92.5, 92.2], "volume_per_cation_site_A3": 33.59, "density_g_per_cm3": 7.856, "by_element": {"Mg": {"coordination": 4.9, "bond_A": 2.055, "bader_charge_e": 1.77, "mean_born_charge_e": 2.23, "shift_against_O_pm_per_MV_per_cm": 1.22}, "Hf": {"coordination": 6.5, "bond_A": 2.131, "bader_charge_e": 2.72, "mean_born_charge_e": 5.15, "shift_against_O_pm_per_MV_per_cm": 0.99}, "Zr": {"coordination": 6.8, "bond_A": 2.163, "bader_charge_e": 2.69, "mean_born_charge_e": 5.28, "shift_against_O_pm_per_MV_per_cm": 1.1}, "O": {"coordination": 3.4, "bond_A": 2.145, "bader_charge_e": -1.37, "mean_born_charge_e": -2.59}}, "mean_stress_in_the_plane_GPa": 3.9, "anions'_mean_tetragonal_shift_along_a_b_c_A": [0.25, 0.01, 0.02], "vacancies'_and_guest_anions'_sites": [{"what": "anion vacancy", "bonded_sites": ["Hf", "Mg", "Zr", "Zr"], "nearest_dopant_A": 2.1, "nearest_vacancy_A": 5.8}, {"what": "anion vacancy", "bonded_sites": ["Hf", "Hf", "Mg", "Zr"], "nearest_dopant_A": 2.1, "nearest_vacancy_A": 5.8}], "effective_polar_frequency_per_cm": 264, "ions'_part_of_the_permittivity_33": {"linear": 26.1, "between fields of ±1 MV/cm": 26.1}}}, "monoclinic (P2₁/c)": {"orientation": "It has its long axis (when stress-free) at about 55° to the film's normal, its twofold axis at about 55° to the film's normal and the normal within its obtuse angle.", "mean_static_permittivity": {"r²SCAN+rVV10": 19.5, "r²SCAN": 19.9, "PBEsol": 20.5, "LDA": 19.4}, "static_permittivity_normal_to_the_film": {"r²SCAN+rVV10": 19.1, "r²SCAN": 19.5, "PBEsol": 19.9, "LDA": 19.0}, "static_permittivity's_principal_values": {"r²SCAN+rVV10": [17.0, 19.7, 21.8], "r²SCAN": [17.0, 20.2, 22.5], "PBEsol": [17.5, 20.9, 23.1], "LDA": [16.9, 19.8, 21.4]}, "mean_optical_permittivity": {"r²SCAN+rVV10": 4.72, "r²SCAN": 4.68, "PBEsol": 5.12, "LDA": 5.13}, "gap_eV": {"r²SCAN+rVV10": 4.14, "r²SCAN": 4.23, "PBEsol": 3.69, "LDA": 3.62, "HSE06": 5.27}, "lattice_constants_A": {"r²SCAN+rVV10": [5.129, 5.292, 4.964], "r²SCAN": [5.15, 5.299, 4.978], "PBEsol": [5.123, 5.289, 4.956], "LDA": [5.072, 5.255, 4.913]}, "what_explains_them_in_r²SCAN+rVV10": {"angles_deg": [90.7, 94.8, 90.5], "volume_per_cation_site_A3": 33.56, "density_g_per_cm3": 7.864, "by_element": {"Mg": {"coordination": 5.7, "bond_A": 2.107, "bader_charge_e": 1.77, "mean_born_charge_e": 2.28, "shift_against_O_pm_per_MV_per_cm": 0.49}, "Hf": {"coordination": 6.6, "bond_A": 2.117, "bader_charge_e": 2.71, "mean_born_charge_e": 5.13, "shift_against_O_pm_per_MV_per_cm": 0.55}, "Zr": {"coordination": 6.6, "bond_A": 2.136, "bader_charge_e": 2.68, "mean_born_charge_e": 5.21, "shift_against_O_pm_per_MV_per_cm": 0.62}, "O": {"coordination": 3.4, "bond_A": 2.124, "bader_charge_e": -1.36, "mean_born_charge_e": -2.58}}, "mean_stress_in_the_plane_GPa": -2.0, "vacancies'_and_guest_anions'_sites": [{"what": "anion vacancy", "bonded_sites": ["Hf", "Mg", "Zr"], "nearest_dopant_A": 2.0, "nearest_vacancy_A": 5.8}, {"what": "anion vacancy", "bonded_sites": ["Hf", "Mg", "Zr"], "nearest_dopant_A": 2.0, "nearest_vacancy_A": 5.8}], "effective_polar_frequency_per_cm": 333, "ions'_part_of_the_permittivity_33": {"linear": 15.2, "between fields of ±1 MV/cm": 15.2}}}}, "changes": {"from": "Hf0.5Zr0.5O2 with Mg on 6.25% of the cation sites and compensating vacancies on 3.12% of the O sites, as a (111) film at 0% biaxial strain", "the polar phase's static permittivity normal to the film": {"r²SCAN+rVV10": 2.5, "r²SCAN": 2.7, "PBEsol": 2.4, "LDA": 2.4, "methods_agree_on_the_sign": "yes"}, "the polar phase's e33, in C/m²": {"r²SCAN+rVV10": 0.23, "r²SCAN": 0.11, "PBEsol": 0.22, "LDA": 0.35, "methods_agree_on_the_sign": "yes"}, "the polar phase's d33 with its plane clamped, in pm/V": {"r²SCAN+rVV10": 4.27, "r²SCAN": 4.58, "PBEsol": 4.5, "LDA": 4.0, "methods_agree_on_the_sign": "yes"}, "the tetragonal phase's static permittivity normal to the film, with its fourfold axis at about 55° to the film's normal": {"r²SCAN+rVV10": -7.6, "r²SCAN": -9.1, "PBEsol": -8.7, "LDA": -6.3, "methods_agree_on_the_sign": "yes", "note": "In at least one method the other case's tetragonal cell is far from its pure phase."}}, "r²SCAN+rVV10_structure_of_the_polar_phase": {"cell_A": [[10.532, -0.118, -0.181], [-0.117, 10.175, -0.181], [-0.117, -0.118, 10.177]], "fractional_positions": {"Mg": "0.9828 0.9598 0.0146; 0.7656 0.5177 0.7237", "Hf": "0.9850 0.9885 0.5101; 0.0162 0.7580 0.2497; 0.9844 0.4973 0.4967; 0.0213 0.2755 0.7362; 0.7330 0.7579 0.4963; 0.7382 0.2636 0.5139; 0.5151 0.7510 0.7462; 0.5141 0.7569 0.2484; 0.4905 0.4886 0.0023; 0.4841 0.4884 0.5007; 0.5215 0.2635 0.7518; 0.2639 0.9907 0.2539; 0.2325 0.7575 0.0021; 0.2347 0.7590 0.5034; 0.2508 0.2587 0.9869", "Zr": "0.0115 0.7571 0.7533; 0.9795 0.4881 0.9914; 0.9974 0.2565 0.2568; 0.7506 0.9869 0.7491; 0.7707 0.9938 0.2513; 0.7345 0.7553 0.9959; 0.7661 0.4979 0.2526; 0.7423 0.2588 0.0053; 0.4836 0.9900 0.0036; 0.4819 0.9903 0.5033; 0.5193 0.2570 0.2537; 0.2600 0.9917 0.7600; 0.2690 0.4993 0.7490; 0.2627 0.4916 0.2437; 0.2375 0.2534 0.4941", "O": "0.8593 0.8843 0.8772; 0.8805 0.8588 0.6274; 0.8632 0.8621 0.3794; 0.8811 0.8456 0.1316; 0.9290 0.5923 0.8260; 0.8211 0.5977 0.5512; 0.9361 0.5938 0.3202; 0.8145 0.5885 0.0663; 0.8927 0.3137 0.8834; 0.8888 0.3712 0.6239; 0.8613 0.3570 0.3763; 0.8858 0.3701 0.1305; 0.8407 0.1110 0.6167; 0.9271 0.0985 0.3523; 0.8657 0.1119 0.0994; 0.6013 0.8949 0.8723; 0.6309 0.8903 0.6216; 0.6108 0.8938 0.3741; 0.6368 0.8956 0.1221; 0.6830 0.6708 0.8142; 0.5686 0.6582 0.5677; 0.6815 0.6640 0.3163; 0.5677 0.6598 0.0725; 0.6164 0.3834 0.8876; 0.6343 0.3934 0.6302; 0.6161 0.3927 0.3823; 0.6363 0.3923 0.1313; 0.6828 0.1494 0.8385; 0.5819 0.1502 0.5876; 0.6830 0.1554 0.3373; 0.5820 0.1502 0.0864; 0.3577 0.8591 0.8777; 0.3820 0.8599 0.6288; 0.3618 0.8562 0.3761; 0.3846 0.8586 0.1271; 0.4373 0.5915 0.8269; 0.3223 0.5953 0.5736; 0.4330 0.5899 0.3199; 0.3166 0.5863 0.0689; 0.3683 0.3602 0.8691; 0.3883 0.3557 0.6224; 0.3611 0.3595 0.3700; 0.3918 0.3553 0.1205; 0.4192 0.1074 0.8380; 0.3202 0.0942 0.5792; 0.4269 0.0975 0.3323; 0.3077 0.0931 0.0779; 0.1100 0.8861 0.8828; 0.1321 0.8950 0.6298; 0.1133 0.8924 0.3821; 0.1353 0.8872 0.1318; 0.1835 0.6606 0.8222; 0.0725 0.6600 0.5763; 0.1848 0.6560 0.3262; 0.0749 0.6450 0.0808; 0.1267 0.4023 0.8671; 0.1372 0.3943 0.6180; 0.1094 0.3939 0.3685; 0.1322 0.3473 0.1151; 0.1484 0.1467 0.8416; 0.0790 0.1564 0.5778; 0.1706 0.1525 0.3154"}}, "notes_on_the_results": {"doubts": ["In every method the tetragonal cell has distorted with the cell's own period, and only 40% of the Hf and Zr that could have eight bonds keep them. That can halve its permittivity."]}, "run_times": ["one phase's search with PET-MAD, and its r²SCAN+rVV10 relaxations in our DFT code, 3 runs (94 atoms): 1,218 to 1,842 s each on 4 vCPUs (AMD EPYC).", "one phase's search with PET-MAD, and its r²SCAN+rVV10 relaxations in our DFT code, 3 runs (94 atoms): 1,594 to 2,554 s each on 8 vCPUs (AMD EPYC).", "one phase's r²SCAN+rVV10 relaxations in our DFT code as a clamped film, with starts and steps from PET-MAD, 3 runs (94 atoms): 267 to 600 s each on 8 vCPUs (Intel Xeon).", "r²SCAN+rVV10 relaxations and responses to fields and strains, for 3 phases, in our DFT code (94 atoms): 5,751 s on 16 vCPUs (Intel Xeon).", "the phases relaxed again in r²SCAN, in our DFT code, with steps from PET-MAD (94 atoms): 402 s on 8 vCPUs (Intel Xeon).", "r²SCAN relaxations and responses to fields and strains, for 3 phases, in our DFT code (94 atoms): 4,339 s on 16 vCPUs (Intel Xeon).", "the phases relaxed again in PBEsol, in our DFT code, with steps from PET-MAD (94 atoms): 205 s on 8 vCPUs (Intel Xeon).", "PBEsol relaxations and responses to fields and strains, for 3 phases, in our DFT code (94 atoms): 3,049 s on 16 vCPUs (AMD EPYC).", "the phases relaxed again in LDA, in our DFT code, with steps from PET-MAD (94 atoms): 145 s on 8 vCPUs (Intel Xeon).", "LDA relaxations and responses to fields and strains, for 3 phases, in our DFT code (94 atoms): 880 s on 16 vCPUs (AMD EPYC).", "HSE06 single points in our DFT code, with a search for lower electronic states (94 atoms): 29 s on one H100."]}